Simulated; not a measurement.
{"formula": "SrHfS3", "space_group": "Pnma", "property": "point defect", "of": {"defect": "interstitial Hf"}, "method": {"name": "HSE06 supercell at one k-point, with the atoms held where r²SCAN left them after a search in PBEsol, and corrected for its size", "program": "VASP 6.6.1, with our DFT code for the band gap and the permittivities, our DFT code for the search for higher spins, and pydefect 0.10.1 for the correction", "known_error": "This sort of defect wasn't checked systematically, but donors' levels deeper than 0.1 eV were 0.3 eV from measured ones on average, and anion vacancies' 0.5 eV."}, "notes": ["Charges from +4 to 0 were calculated, in a supercell of 60 atoms whose images lie 9.8 Å apart. There, at one mean-value k-point, away from Γ, VASP relaxed twelve defect structures with PBEsol, and then, with r²SCAN, the best at each charge that the defect held. A relaxation stops, often at its first step in the second functional, once it is predicted to gain under 4 meV more in the first or 8 meV in the second, and that gain is counted. One that runs out of steps may have up to 50 meV left. The size correction (after Kumagai and Oba) uses a static permittivity of 36 to 40 by axis.", "Where Hf has a partly filled d or f shell, its levels are less sure, since its structures and spins come from semilocal functionals, and a hybrid too can misplace such a shell.", "The remaining notes are on the crystal's structure and ground state.", "The gap in r²SCAN is typically 20 to 30% too narrow, by our tests.", "With spin–orbit coupling a gap in r²SCAN is usually too narrow, so it needn't be nearer the real one than the gap without."], "caution": "Some of these results are doubtful; see the notes after them.", "values": {"host_band_gap_eV": 2.32, "stable_charges": [4, 3, 2, 1, 0], "further_charges_may_be_stable": true, "transition_levels": [{"charges": "+4/+3", "above_valence_band_eV": 1.87, "below_conduction_band_eV": 0.46}, {"charges": "+3/+2", "above_valence_band_eV": 2.09, "below_conduction_band_eV": 0.24}, {"charges": "+2/+1", "above_valence_band_eV": 2.31, "below_conduction_band_eV": 0.01}, {"charges": "+1/0", "above_valence_band_eV": null, "below_conduction_band_eV": null}]}, "structure": {"cell": {"a": 7.088, "b": 9.746, "c": 6.741}, "sites": [["Sr", "4c", 0.0768, 0.25, 0.4768], ["Hf", "4a", 0, 0, 0], ["S", "4c", 0.4823, 0.25, 0.5941], ["S", "8d", 0.1981, 0.548, 0.694]], "relaxed_in": "r²SCAN", "starting_structure": "a calculated one from the Materials Project"}, "ground_state": {"method": "r²SCAN", "program": "our DFT code", "energy_above_hull_meV_per_atom": 7, "magnetic_order": "none"}, "notes_on_the_results": {"notes": ["VASP then ran HSE06 on six of the defect's structures and on the perfect cell, with the atoms held. Those are the states that were stable in r²SCAN or might become so, with any other spin that lay lowest in PBEsol but that neither of the two could hold, and the hybrid hasn't tested any other charge. The valence-band top is the perfect cell's highest level, moved by r²SCAN's step from its k-point to the true top, and the gap of 2.3 eV is HSE06's by our DFT code. These values leave out spin–orbit coupling, which narrows the ground state's gap by 0.11 eV.", "As the Fermi level rises through the gap, the defect's charge goes from +4 to +3, then +2, then +1, then 0. (+4/+3) lies 1.87 eV above the valence-band top and 0.46 eV below the conduction-band bottom. (+3/+2) lies 2.09 eV above the valence-band top and 0.24 eV below the conduction-band bottom. (+2/+1) lies 2.31 eV above the valence-band top and 0.01 eV below the conduction-band bottom. (+1/0) isn't settled: at a charge of 0, a further electron may well be held like the one before it, but this method can't show by how much. It isn't known whether the defect can turn negative.", "Counting from the valence-band top, the study from r²SCAN's energies, in the same gap, has (+4/+3) at 1.77 eV; (+3/+2) unsettled at 2.12 eV; (+2/+1) at 2.26 eV; (+1/0) not settled. That study's energy at a charge of +3 isn't plain r²SCAN's, whose self-interaction tends to spread a carrier. The trapped electron's energy is taken from its orbital, as calculated in the same structure without that carrier.", "At a charge of +4, it has 6 S at 2.33 to 2.77 Å, and one Sr atom has moved 0.7 Å away from it. At a charge of +3, with one unpaired electron and 78% of the atoms' spin on two Hf, it has 6 S at 2.36 to 2.86 Å. At a charge of +2, with two unpaired electrons and 78% of the atoms' spin on three Hf, it has 6 S at 2.39 to 2.86 Å, and one Sr atom has moved 0.7 Å away from it. At a charge of +1, with one unpaired electron and 70% of the atoms' spin on two Hf, it has 5 S at 2.41 to 2.80 Å, and one Sr atom has moved 0.7 Å away from it.", "Where a closed shell's last filled and first empty orbitals lay close in energy and were at least partly localised, our DFT code relaxed it in r²SCAN both without spin and as a triplet. For the charge of 0, where they lay 0.17 eV apart, the triplet puts an electron into the conduction band, and so isn't counted as a state of the defect; its total energy is no higher or lower than the closed shell's. With the true, wider gap the defect might hold such a triplet, so the spin at 0 is unsure in r²SCAN. Our DFT code then ran HSE06 on both spins, each held at its own structure in r²SCAN. In HSE06 the triplet at 0 puts a carrier into a band. At the closed shell's structure instead, the triplet puts a carrier into a band. No state with opposed spins and no net moment was sought.", "With self-interaction taken out, the study in r²SCAN traps an electron 0.55 eV from the conduction-band bottom, at a charge of +3. Methods can differ by half an eV or more on such a carrier, even on one structure.", "These further numbers aren't settled. By HSE06's own states, at +4, +3, +2, +1 and 0, (+1/0) lies 0.26 eV inside the conduction band. The energy of so spread an electron depends on the cell. At its one k-point, the perfect crystal's lowest empty level lies 0.42 eV above the conduction-band bottom, and the electron gains up to 0.09 eV by exchange with itself.", "Each charge's spin was chosen at a k-point that splits degenerate levels, and in PBEsol unless another came close there or a triplet was run as above, so a higher one may be the true one. Only its likeliest places were calculated, so a lower one may have been missed. Only the nearest neighbours are listed, so longer bonds may be left out.", "In r²SCAN another spin lay about as low at a charge of +2. The hybrid may not have been run with that spin, so such a charge may be more stable than it seems here.", "The charges +3 and +2 are stable by 0.11 eV at most, which is within this method's error, so they may not all be stable.", "The remaining notes are on the crystal's structure and ground state.", "The crystal lies 7 meV per atom above another structure of this formula, one from OQMD in space group Pnma too but with its atoms arranged differently."]}, "run_times": {"this_property": ["Our DFT code, r²SCAN single point (20 atoms, 24 k-points): 33 s on 4 vCPUs (AMD EPYC).", "Our DFT code, HSE06 single point with band energies (20 atoms, 24 k-points, bands at 5 k-points): 4.3 min on 16 vCPUs (AMD EPYC).", "Our DFT code, r²SCAN single point with band energies (20 atoms, 54 k-points, bands at 4 k-points): 37 s on 4 vCPUs (AMD EPYC).", "Our DFT code, r²SCAN DFPT Γ-point phonons, permittivity and Born charges with their ground state (20 atoms, 36 k-points, further k-points of its own for the field's response): 3.1 min on 16 vCPUs (AMD EPYC).", "pydefect, finite-size charge corrections, 26 runs: 2 to 4 s each on 4 vCPUs (AMD EPYC), summing to 66 s.", "Our DFT code, r²SCAN relaxation of a supercell's atoms, to compare its spins, 2 runs (61 atoms, 1 k-point, 3 steps): 59 s and 2.1 min (spin-polarised) on 4 vCPUs (Intel Xeon).", "Our DFT code, HSE06 single point of a supercell, to compare its spins, 3 runs (61 atoms, 1 k-point): from 5.7 min to 12 min (both of those: spin-polarised) on 4 vCPUs (Intel Xeon), summing to 23 min.", "Its runs, timed or not, include those on the perfect crystal, and the semilocal search for the defect's structures."]}}